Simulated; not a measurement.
{"formula": "CoV2F9", "space_group": "C2", "property": "magnetic moments under pressure", "method": {"name": "r²SCAN+U (U = 2.3 eV on Co and 1 eV on V), from cells of slightly less and more volume with the shape and atoms relaxed, at 0 K", "program": "dft", "known_error": "In our tests of r²SCAN on three strongly magnetic metals, the net moment's fall with pressure was within 12% of the measured one in two of them, but three times too small in YFe₂, and in 29 crystals whose d ln m/d ln V was 1 or more, another meta-GGA found no magnetic order in half, and typically differed by a factor of two in the rest."}, "notes": ["The remaining notes are on the crystal's structure and ground state.", "r²SCAN+U can choose the wrong magnetic order, or give one to a crystal that really has none.", "With a U, an order of the d orbitals can distort a crystal far more than it really does."], "caution": "Some of these results are doubtful; see the notes after them.", "values": {"log_moment_slope_with_log_volume": 0.07, "hydrostatic_bulk_modulus_GPa": 88.0}, "structure": {"cell": {"a": 9.477, "b": 5.459, "c": 6.663, "beta": 90.05}, "sites": [["Co", "2a", 0, 0, 0], ["V", "4c", 0.1674, 0.4992, 0.3323], ["F", "2b", 0, 0.4885, 0.5], ["F", "4c", 0.0861, 0.7514, 0.1812], ["F", "4c", 0.0875, 0.2686, 0.1719], ["F", "4c", 0.1715, 0.0106, 0.8223], ["F", "4c", 0.2456, 0.7337, 0.5082]], "relaxed_in": "r²SCAN+U (U = 2.3 eV on Co and 1 eV on V)", "starting_structure": "a calculated one, made by putting other elements into a structure from the Materials Project or the Crystallography Open Database and relaxing it with the learned potential PET-OMat"}, "ground_state": {"method": "r²SCAN+U", "program": "dft", "energy_above_hull_meV_per_atom": 31, "magnetic_order": "ferromagnetic"}, "notes_on_the_results": {"notes": ["With 2% less and more volume (steps of 0.02 in ln V), and the shape and atoms relaxed, in the same magnetic order, the pressure changes by +1.71 and −1.81 GPa, which is a bulk modulus of 88.0 GPa. Each 1% of volume changes a by 0.28%, b by 0.35% and c by 0.37%, and the angles too.", "The integral of the spin density's size, which is 0.52 μB per atom, changes by −0.13% when squeezed and by +0.15% when stretched, so d ln m/d ln V is 0.07. The net moment doesn't change.", "Its elastic constants didn't settle whether the structure is mechanically stable, and these results are for it with its symmetry kept.", "The remaining notes are on the crystal's structure and ground state.", "The crystal's relaxation began in space group P-3m1 with 12 atoms in the primitive cell, and didn't keep that symmetry.", "The ground state's Fermi level lies about 0.3 eV below a gap of about 0.7 eV, with 1 hole between them for every 12 atoms.", "The crystal comes out as a metal with its U, which suits insulators: a U favours moments, and an order of charges or orbitals that would open a gap can be missed."]}, "run_times": {"this_property": ["r²SCAN+U relaxation in a fixed cell, 9 runs (12 atoms, 486 k-points, spin-polarised): from 42 s (1 step) to 3.1 min (6 steps) on 16 vCPUs (AMD EPYC), summing to 19 min."]}}